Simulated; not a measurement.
{"material": "amorphous SiO₂/largely crystalline HfO₂ with an oxide layer of 75% Mg and 25% Sr", "family": "dipole layers between amorphous silica and largely crystalline hafnia", "design": {"dopant": "Sr", "codopant": "Mg", "share": 75}, "added_cations_1e14_per_cm2": {"Mg": 5.44, "Sr": 1.81}, "method": "Learned potentials made this structure. NEP89 quenched the two films, and PET-MAD relaxed them, and then, with every mass set to 25 u, melted the middle of the stack at 5000 K, held it at 3200 K for 4.5 ps, cooled it to 1400 K in 9 ps and then to 100 K, and relaxed it. r²SCAN at 500 eV (PAW, Γ point, dipole correction) then relaxed it for up to 12 steps, towards 0.12 eV/Å. Atoms tagged 0 stayed where the potentials put them, and those tagged 2 moved as one body. The undoped stacks' and crystalline oxides' values were calculated beforehand in the DFT code, with the same PAW files. A threshold shift is the vacuum step of a blank, which is the same stack with a layer of HfO₂, less this stack's.", "check_against_measurements": "This method missed its check: for six elements, differences between mean shifts were 0.32 V off, where 0.25 was allowed and predicting no change gives 0.44. That supports a large change's direction, and not its size. The other quantities are unchecked. Measured with Sr alone, in other stacks: the most negative of five caps of unknown dose (Kirsch et al., Applied Physics Letters, 2008), whose shifts were 0.25 to 0.6 V in size (Sivasubramani et al., VLSI Symposium 2007).", "limits": "There is no silicon channel, gate metal or fixed charge, and the layer was put at the interface by hand. The potentials have no explicit long-range electrostatics. PET-MAD's energies favour large dipoles more than r²SCAN's do, so it probably exaggerates differences between layers. The slab's free faces can set its gap. The melt's height is fixed by an assumed volume for each oxide, which the added thickness mostly repeats.", "note": "This is one small glass. Its step scatters from glass to glass by 0.6 to 1.2 V, depending on the layer, so only the mean of many is a prediction. A state's shares are as the DFT code divides it among the atoms, and another division would give other shares.", "zero_of_the_shifts": "The blank only adds HfO₂ to HfO₂, which should shift nothing, yet its vacuum step lies 0.26 ± 0.05 V from that of the stack with no layer, for an unknown cause. So the zero of these shifts is unsure by about that much, and those from the blank were mostly more negative than the measured ones.", "threshold_shift_of_all_cells_V": {"mean": -0.595, "standard_error": 0.08, "cells": 128, "mean_from_the_stack_with_no_layer": -0.33}, "r2SCAN": {"vacuum_step_hafnia_less_silica_eV": -1.681, "slab_gap_eV": 3.974, "highest_filled_state_shares": {"O": 0.95, "Si": 0.03, "Hf": 0.0, "Mg": 0.01, "Sr": 0.0}, "lowest_empty_state_shares": {"O": 0.39, "Si": 0.0, "Hf": 0.61, "Mg": 0.0, "Sr": 0.0}, "threshold_shift_V": 0.654, "largest_force_left_eV_per_angstrom": 0.079, "dopants": {"Mg": {"effective_coordination_number": 3.71, "oxygen_bond_angstrom": 1.954, "share_of_its_oxygens_on_Si": 0.78, "share_of_its_oxygens_on_Hf": 0.33}, "Sr": {"effective_coordination_number": 6.25, "oxygen_bond_angstrom": 2.561, "share_of_its_oxygens_on_Si": 0.75, "share_of_its_oxygens_on_Hf": 0.42}}, "Si_O_Si_bridges": 40, "oxygens_on_one_Si": 16, "O_O_bonds": 0}, "structure_from_the_learned_potentials": {"cell_angstrom": [10.5, 10.5, 28.0], "elements": "O Si O Si O O O O O O Si O Si O O O O Si O Si O O O Si O O Si O O O O Si Si Si O O Si O Si O O O O O O O Si Si Si O Si O Si Si O Si O O O O Si O Si Si O O O O O O Si O O Hf O O O O O O O Hf O O Hf O O Hf Hf Hf Hf O O O O O Hf O O O O O Hf O Hf Hf Hf O Hf O Hf Hf O O O Hf O Hf Hf O O O O Hf O O O O O O Hf O O Hf O O Hf O O Hf Hf O O O Mg Mg O O Mg O Sr O Mg O Sr O O Mg Mg O", "tags": "1000110001011011010110111001100111110001110011100010011110000100000001001121121222111222111222112121122121211221121121122122122221122211211222111111111111111111", "positions_angstrom": [[1.167, 3.107, 10.094], [8.499, 0.38, 6.281], [6.005, 5.307, 7.873], [9.253, 5.872, 6.816], [8.409, 2.169, 11.406], [7.098, 3.614, 9.569], [2.183, 1.842, 8.062], [8.112, 10.235, 7.724], [0.698, 2.908, 6.141], [6.241, 9.133, 9.368], [9.8, 2.844, 6.988], [9.928, 6.019, 10.649], [0.986, 1.78, 9.188], [5.594, 0.103, 7.255], [3.097, 3.248, 11.812], [7.629, 0.696, 13.662], [1.512, 9.627, 7.73], [6.477, 8.279, 10.764], [10.091, 1.973, 8.325], [9.281, 7.212, 9.713], [4.603, 4.129, 9.886], [7.318, 10.379, 5.269], [6.754, 1.08, 9.502], [4.629, 3.652, 11.46], [9.89, 10.367, 17.243], [7.854, 5.862, 5.984], [1.434, 7.113, 5.967], [9.51, 9.715, 12.756], [2.53, 8.568, 9.707], [1.994, 0.681, 5.701], [9.397, 4.352, 7.355], [1.131, 9.276, 10.452], [7.944, 9.674, 13.284], [1.87, 4.144, 11.132], [10.318, 8.492, 9.874], [5.139, 7.499, 11.102], [5.011, 2.874, 6.066], [5.503, 6.865, 5.766], [4.252, 7.87, 5.774], [7.83, 7.432, 10.361], [5.999, 6.374, 14.436], [1.006, 0.4, 10.114], [9.069, 6.907, 8.079], [4.816, 9.271, 5.058], [6.938, 9.14, 12.095], [5.091, 4.668, 12.655], [7.126, 2.273, 10.502], [2.5, 8.381, 8.122], [2.096, 2.129, 6.457], [8.59, 2.023, 6.259], [4.768, 5.425, 14.09], [5.71, 4.23, 5.485], [5.738, 3.947, 8.749], [9.959, 5.52, 12.209], [8.626, 5.005, 12.889], [10.035, 3.123, 15.438], [2.413, 5.592, 10.797], [1.685, 7.072, 7.586], [0.053, 6.23, 5.848], [9.991, 10.393, 5.975], [1.025, 9.971, 6.2], [5.785, 2.491, 11.528], [6.66, 10.376, 8.436], [6.28, 5.552, 6.272], [3.852, 8.416, 7.24], [5.303, 1.534, 5.184], [3.381, 3.003, 6.032], [5.571, 2.79, 7.611], [1.128, 8.597, 5.372], [0.717, 4.377, 12.321], [5.718, 0.02, 5.631], [2.946, 6.941, 5.281], [2.809, 5.375, 17.227], [8.158, 9.196, 17.542], [6.394, 9.228, 21.122], [4.697, 4.242, 15.236], [1.078, 7.822, 18.779], [6.392, 3.981, 21.124], [8.202, 0.02, 19.237], [8.145, 3.655, 22.935], [8.144, 8.907, 22.935], [4.642, 5.096, 21.417], [0.109, 6.6, 13.317], [1.098, 0.046, 19.273], [9.994, 1.304, 18.717], [9.893, 9.23, 21.119], [1.15, 1.213, 22.882], [8.142, 10.344, 21.409], [1.238, 4.054, 17.637], [2.719, 1.283, 18.812], [7.962, 4.085, 17.678], [9.896, 1.255, 20.928], [4.644, 1.213, 22.881], [2.89, 3.982, 21.124], [3.156, 2.874, 17.633], [0.756, 4.258, 15.47], [4.644, 10.343, 21.41], [4.631, 0.41, 19.162], [1.141, 3.653, 22.942], [9.662, 7.814, 17.037], [6.477, 8.018, 17.076], [6.393, 6.506, 20.932], [2.892, 7.759, 22.514], [8.032, 5.354, 19.306], [2.892, 2.506, 22.509], [4.599, 4.276, 17.231], [9.893, 2.509, 22.51], [9.837, 5.07, 17.574], [1.06, 9.089, 17.12], [1.139, 8.906, 22.936], [1.143, 5.094, 21.417], [9.863, 6.674, 18.797], [6.468, 0.008, 17.297], [2.896, 1.259, 20.922], [8.12, 7.87, 19.065], [2.891, 6.743, 18.767], [4.639, 3.653, 22.938], [6.348, 6.765, 18.781], [4.576, 9.358, 17.369], [9.896, 3.978, 21.123], [8.136, 1.216, 22.879], [1.215, 5.346, 19.278], [1.149, 6.466, 22.886], [1.142, 10.346, 21.409], [7.893, 8.669, 14.586], [2.898, 6.509, 20.93], [2.892, 9.234, 21.127], [9.893, 6.505, 20.932], [8.145, 6.465, 22.888], [8.306, 2.496, 18.836], [6.537, 1.287, 18.805], [6.391, 1.256, 20.923], [4.644, 8.903, 22.935], [6.394, 7.757, 22.514], [10.376, 2.477, 16.928], [6.045, 2.916, 17.763], [9.893, 7.761, 22.511], [4.633, 5.358, 19.156], [1.083, 2.587, 19.073], [6.391, 2.508, 22.507], [8.145, 5.095, 21.414], [4.643, 6.463, 22.892], [4.656, 7.965, 18.954], [6.454, 5.392, 17.24], [0.422, 8.574, 13.405], [6.121, 8.159, 15.044], [8.508, 3.789, 15.704], [4.538, 9.094, 15.413], [3.046, 7.898, 15.121], [9.99, 2.269, 14.136], [7.255, 3.064, 13.578], [3.294, 6.199, 14.064], [1.531, 5.269, 13.98], [1.631, 8.836, 11.912], [8.617, 6.334, 14.96], [1.243, 8.645, 15.195], [2.956, 7.96, 17.118], [3.256, 7.285, 11.125], [9.425, 1.182, 12.702], [2.752, 10.462, 17.294]]}, "structure_after_r2SCAN": {"cell_angstrom": [10.5, 10.5, 28.0], "elements": "O Si O Si O O O O O O Si O Si O O O O Si O Si O O O Si O O Si O O O O Si Si Si O O Si O Si O O O O O O O Si Si Si O Si O Si Si O Si O O O O Si O Si Si O O O O O O Si O O Hf O O O O O O O Hf O O Hf O O Hf Hf Hf Hf O O O O O Hf O O O O O Hf O Hf Hf Hf O Hf O Hf Hf O O O Hf O Hf Hf O O O O Hf O O O O O O Hf O O Hf O O Hf O O Hf Hf O O O Mg Mg O O Mg O Sr O Mg O Sr O O Mg Mg O", "tags": "1000110001011011010110111001100111110001110011100010011110000100000001001121121222111222111222112121122121211221121121122122122221122211211222111111111111111111", "positions_angstrom": [[1.131, 3.106, 10.064], [8.499, 0.38, 6.281], [6.005, 5.307, 7.873], [9.253, 5.872, 6.816], [8.368, 2.213, 11.34], [7.073, 3.672, 9.6], [2.183, 1.842, 8.062], [8.112, 10.235, 7.724], [0.698, 2.908, 6.141], [6.24, 9.19, 9.443], [9.8, 2.844, 6.988], [9.884, 5.996, 10.547], [0.984, 1.777, 9.169], [5.594, 0.103, 7.255], [3.043, 3.253, 11.784], [7.585, 0.794, 13.559], [1.512, 9.627, 7.73], [6.446, 8.284, 10.806], [10.091, 1.973, 8.325], [9.268, 7.241, 9.686], [4.512, 4.072, 9.783], [7.318, 10.379, 5.269], [6.75, 1.124, 9.439], [4.556, 3.632, 11.349], [9.776, 10.411, 16.872], [7.854, 5.862, 5.984], [1.434, 7.113, 5.967], [9.393, 9.729, 12.628], [2.544, 8.566, 9.704], [1.994, 0.681, 5.701], [9.397, 4.352, 7.355], [1.148, 9.28, 10.411], [7.898, 9.77, 13.279], [1.83, 4.151, 11.08], [10.328, 8.497, 9.853], [5.11, 7.489, 11.087], [5.011, 2.874, 6.066], [5.503, 6.865, 5.766], [4.252, 7.87, 5.774], [7.856, 7.532, 10.409], [5.968, 6.497, 14.122], [1.003, 0.405, 10.104], [9.069, 6.907, 8.079], [4.816, 9.271, 5.058], [6.805, 9.04, 12.272], [5.081, 4.748, 12.404], [7.08, 2.291, 10.46], [2.5, 8.381, 8.122], [2.096, 2.129, 6.457], [8.59, 2.023, 6.259], [4.722, 5.572, 13.779], [5.71, 4.23, 5.485], [5.738, 3.947, 8.749], [9.892, 5.505, 12.098], [8.55, 4.989, 12.751], [10.01, 3.142, 15.161], [2.385, 5.587, 10.73], [1.685, 7.072, 7.586], [0.053, 6.23, 5.848], [9.991, 10.393, 5.975], [1.025, 9.971, 6.2], [5.701, 2.459, 11.448], [6.66, 10.376, 8.436], [6.28, 5.552, 6.272], [3.852, 8.416, 7.24], [5.303, 1.534, 5.184], [3.381, 3.003, 6.032], [5.571, 2.79, 7.611], [1.128, 8.597, 5.372], [0.669, 4.409, 12.24], [5.718, 0.02, 5.631], [2.946, 6.941, 5.281], [2.706, 5.43, 16.873], [8.041, 9.235, 17.024], [6.281, 9.27, 20.747], [4.571, 4.4, 14.913], [0.991, 7.866, 18.438], [6.278, 4.023, 20.748], [8.083, 0.051, 18.84], [8.031, 3.697, 22.559], [8.031, 8.948, 22.56], [4.529, 5.137, 21.042], [-0.005, 6.623, 13.186], [0.989, 0.068, 18.89], [9.878, 1.329, 18.362], [9.779, 9.271, 20.743], [1.037, 1.254, 22.507], [8.029, 10.386, 21.034], [1.161, 4.09, 17.345], [2.615, 1.329, 18.445], [7.853, 4.122, 17.364], [9.783, 1.296, 20.552], [4.531, 1.254, 22.506], [2.777, 4.024, 20.749], [3.068, 2.938, 17.32], [0.696, 4.305, 15.22], [4.531, 10.385, 21.034], [4.532, 0.438, 18.782], [1.028, 3.695, 22.567], [9.602, 7.841, 16.674], [6.259, 8.076, 16.716], [6.28, 6.547, 20.557], [2.779, 7.801, 22.138], [7.915, 5.403, 18.954], [2.779, 2.548, 22.134], [4.504, 4.336, 16.909], [9.78, 2.55, 22.135], [9.722, 5.116, 17.246], [0.965, 9.171, 16.83], [1.025, 8.948, 22.561], [1.03, 5.135, 21.041], [9.75, 6.736, 18.427], [6.365, 0.084, 16.886], [2.782, 1.301, 20.546], [7.998, 7.917, 18.609], [2.794, 6.806, 18.399], [4.526, 3.695, 22.562], [6.236, 6.836, 18.406], [4.494, 9.414, 17.016], [9.783, 4.02, 20.748], [8.023, 1.258, 22.504], [1.111, 5.401, 18.926], [1.036, 6.507, 22.51], [1.028, 10.387, 21.033], [7.869, 8.883, 14.69], [2.784, 6.551, 20.554], [2.778, 9.275, 20.752], [9.779, 6.546, 20.557], [8.032, 6.506, 22.512], [8.2, 2.528, 18.49], [6.444, 1.314, 18.423], [6.278, 1.297, 20.548], [4.531, 8.944, 22.56], [6.281, 7.798, 22.139], [10.331, 2.496, 16.641], [5.954, 2.965, 17.398], [9.78, 7.803, 22.136], [4.535, 5.398, 18.784], [0.986, 2.616, 18.77], [6.278, 2.549, 22.132], [8.032, 5.136, 21.039], [4.53, 6.504, 22.516], [4.536, 8.02, 18.639], [6.382, 5.448, 16.866], [0.288, 8.574, 13.225], [5.995, 8.322, 14.595], [8.472, 3.776, 15.411], [4.44, 9.266, 15.037], [2.948, 8.118, 14.731], [10.087, 2.236, 13.907], [7.126, 3.117, 13.448], [3.266, 6.39, 13.672], [1.51, 5.386, 13.826], [1.622, 8.843, 11.88], [8.477, 6.338, 14.784], [1.146, 8.761, 14.918], [2.891, 8.018, 16.746], [3.222, 7.26, 11.185], [9.411, 1.195, 12.532], [2.64, 10.529, 16.933]]}, "run_times": ["melt and quench of 2 cells with the learned potential PET-MAD, 64 runs (160 atoms): 2,382 to 5,599 s each on 4 vCPUs (AMD EPYC, Intel Xeon).", "r²SCAN relaxation, 128 runs (160 atoms): 110 to 929 s each on 16 vCPUs (AMD EPYC, Intel Xeon).", "HSE06 single point, 4 runs (160 atoms): 426 to 671 s each on 16 vCPUs (AMD EPYC)."]}